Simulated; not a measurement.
{"material": "amorphous Al₅₆Hf₂₃La₁₆Sr₅ oxide", "family": "amorphous high-κ oxides", "design": {"base": "Al", "second": "La", "second_percent": 16, "third": "Sr", "third_percent": 5, "fourth": "Hf", "fourth_percent": 23, "nitrogen": 0}, "nominal_atomic_percent": {"Al": 21.62, "Hf": 8.88, "La": 6.18, "O": 61.39, "Sr": 1.93}, "method": "One cell of this glass, which learned potentials quenched from the melt and DFT then relaxed. One cell's values scatter about the glass's. Springs kept the hot anions from pairing. So fast a quench leaves more disorder than a real glass has, and the composition may really crystallise or unmix. VASP then calculated the cells in r²SCAN+rVV10 at one k-point, without spin. A cell counts as relaxed if no force is over 0.15 eV/Å. A learned potential proposes how the ions follow a strain or a field, and directions in which it slides are pinned. That can leave one cell's modulus a fifth too high. The moduli are Voigt's averages, an upper bound. Neighbours are counted within 1.32 times the cation's usual distance to its three nearest anions, and their means are over the cations. The mean bond length averages each kind of bond's median. The formation energy is from the elements' crystals and molecules, whose runs had their own cutoff and k-meshes, with no correction. The electrons' responses are plain r²SCAN's. The spectrum is of independent electrons on a finer mesh, with the empty bands raised by HSE06's shift. Tauc's line is fitted where α is 30,000 to 200,000 per cm, and no gap is given where it ends well below the cells' lowest transitions. The index is at 633 nm, from ε∞ in a finite field, with that spectrum's dispersion.", "check_against_measurements": {"summary": "Against measurements on dense films and bulk glasses of oxides and oxynitrides, this method's mean error, and its root-mean-square error in a change, were: density 1% low and 5% (45 cases); Young's modulus 18% low and 21% (29 cases); index 1% high and 3% (34 cases); dielectric constant κ 3% low and 37% (76 cases); Tauc gap 13% low and 23% (31 cases, and 1 with no value). Over amorphous materials of all sorts, they were 1% high and 2% for 50 bond lengths, and 1% high and 13% for 53 coordination numbers. No formation energy or thermal conductivity was compared.", "properties": {"density": {"bar": "met", "least_change_taken_as_resolved": "12%"}, "Young's modulus": {"bar": "missed, with an error in a change of 21% (23% among films), against a bar of 11% and 64% for predicting no change", "least_change_taken_as_resolved": "26%"}, "refractive index": {"bar": "missed, with an error in a change of 4.1% among films, against a bar of 3.5% and 19% for predicting no change", "least_change_taken_as_resolved": "7%"}, "dielectric constant κ": {"bar": "missed, with an error in a change of 37% (45% among films), against a bar of 15% and 90% for predicting no change", "least_change_taken_as_resolved": "57%"}, "Tauc gap": {"bar": "missed, with an error in a change of 23%, against a bar of 9% and 39% for predicting no change", "least_change_taken_as_resolved": "26%"}, "mean bond length": {"bar": "missed, with an error in a change of 2.7% among films, against a bar of 2% and 22% for predicting no change", "least_change_taken_as_resolved": "4%"}, "mean coordination number": {"bar": "missed, with an error in a change of 13% (15% among films), against a bar of 10% and 69% for predicting no change", "least_change_taken_as_resolved": "17%"}}}, "atoms_in_the_cell": {"Al": 22, "Hf": 9, "La": 6, "O": 62, "Sr": 2}, "density_g_per_cm3": 5.545, "youngs_modulus_gpa": 117.629, "mean_coordination": 5.564, "mean_bond_length_angstrom": 2.081, "formation_energy_ev_per_atom": -3.455, "static_dielectric_constant": 16.147, "refractive_index": 1.854, "tauc_gap_ev": 5.884, "bulk_modulus_gpa": 101.804, "shear_modulus_gpa": 44.985, "electronic_dielectric_constant": 3.365, "hse06_gap_between_levels_at_gamma_ev": 5.489, "failures": [], "structure_from_the_learned_potential": {"cubic_cell_side_angstrom": 10.795, "positions_angstrom": {"Al": [[5.83, 4.424, 0.173], [0.472, 6.712, 9.817], [10.392, 0.341, 10.348], [3.994, 2.632, 5.828], [5.48, 1.211, 0.641], [6.06, 6.281, 8.875], [8.437, 5.165, 1.779], [2.636, 5.169, 4.473], [6.647, 7.259, 0.549], [8.687, 5.213, 9.485], [3.736, 3.411, 2.184], [5.694, 3.572, 7.865], [8.278, 3.904, 6.991], [0.346, 7.482, 4.811], [7.919, 9.313, 9.207], [1.716, 8.407, 7.468], [10.727, 2.607, 8.705], [1.041, 1.846, 6.069], [1.305, 2.534, 3.242], [8.152, 10.103, 0.862], [10.351, 10.444, 7.405], [5.298, 5.599, 2.646]], "Hf": [[6.838, 3.589, 4.232], [2.555, 0.67, 1.158], [10.202, 7.726, 2.096], [5.933, 0.659, 3.454], [10.228, 4.65, 4.256], [4.919, 8.588, 7.444], [5.121, 5.987, 5.591], [0.339, 3.914, 0.837], [8.047, 1.985, 9.848]], "La": [[7.203, 0.635, 6.649], [8.703, 7.213, 6.802], [3.272, 8.045, 0.194], [2.794, 9.751, 4.186], [3.198, 0.526, 8.366], [6.991, 8.254, 3.621]], "O": [[1.171, 10.025, 7.931], [9.338, 3.665, 8.555], [6.689, 4.76, 1.703], [8.155, 2.703, 5.648], [1.596, 0.827, 3.045], [2.41, 3.904, 3.329], [9.384, 4.995, 6.058], [8.971, 0.954, 0.584], [7.275, 0.285, 9.283], [3.142, 9.697, 1.788], [7.554, 5.36, 7.96], [6.095, 7.784, 5.799], [2.156, 2.777, 1.285], [4.062, 0.84, 10.496], [1.28, 0.01, 10.646], [6.841, 8.033, 8.357], [5.415, 1.882, 5.032], [9.1, 4.331, 0.275], [4.762, 6.428, 7.575], [7.166, 5.804, 10.301], [0.631, 7.63, 0.516], [0.281, 8.084, 6.424], [5.167, 10.511, 7.13], [9.904, 0.996, 8.632], [7.298, 2.095, 3.061], [7.452, 10.546, 4.488], [4.981, 9.741, 3.856], [0.544, 2.994, 4.868], [4.923, 3.96, 3.483], [5.146, 7.072, 10.226], [9.693, 6.583, 9.067], [4.302, 2.585, 7.585], [10.458, 5.567, 2.208], [9.043, 9.443, 2.261], [1.081, 5.873, 4.804], [6.058, 4.26, 6.228], [8.27, 6.946, 1.628], [3.114, 8.477, 6.357], [2.703, 1.401, 5.665], [3.699, 9.118, 8.966], [10.55, 3.006, 2.577], [0.902, 8.368, 3.423], [6.374, 2.628, 0.003], [6.481, 5.843, 4.121], [5.251, 4.545, 9.245], [8.486, 4.459, 3.414], [5.557, 7.267, 1.975], [10.594, 0.594, 5.95], [3.861, 6.327, 3.987], [6.532, 0.071, 1.485], [4.299, 4.722, 1.123], [9.482, 7.181, 4.276], [0.076, 2.354, 10.405], [1.273, 2.612, 7.659], [1.073, 5.066, 10.174], [9.418, 9.634, 10.216], [4.463, 1.705, 2.082], [7.166, 2.676, 8.058], [1.756, 7.179, 8.718], [3.406, 4.406, 5.866], [8.805, 9.573, 7.53], [7.19, 8.839, 0.028]], "Sr": [[9.419, 0.916, 3.549], [2.819, 4.851, 8.368]]}}, "structure_relaxed_by_dft": {"cubic_cell_side_angstrom": 10.795, "positions_angstrom": {"Al": [[5.834, 4.42, 0.18], [0.473, 6.71, 9.819], [10.39, 0.347, 10.354], [3.993, 2.633, 5.828], [5.499, 1.214, 0.637], [6.06, 6.282, 8.874], [8.432, 5.163, 1.788], [2.634, 5.156, 4.46], [6.644, 7.262, 0.547], [8.682, 5.218, 9.489], [3.732, 3.403, 2.174], [5.708, 3.575, 7.87], [8.285, 3.913, 6.999], [0.343, 7.466, 4.815], [7.917, 9.33, 9.206], [1.736, 8.4, 7.468], [10.727, 2.608, 8.709], [1.046, 1.833, 6.079], [1.298, 2.525, 3.26], [8.151, 10.101, 0.861], [10.351, 10.451, 7.409], [5.281, 5.598, 2.645]], "Hf": [[6.834, 3.603, 4.229], [2.565, 0.678, 1.153], [10.192, 7.722, 2.1], [5.932, 0.672, 3.46], [10.227, 4.638, 4.265], [4.928, 8.587, 7.437], [5.114, 5.987, 5.589], [0.331, 3.918, 0.853], [8.099, 2.021, 9.881]], "La": [[7.209, 0.654, 6.667], [8.703, 7.215, 6.807], [3.263, 8.044, 0.177], [2.787, 9.728, 4.167], [3.204, 0.537, 8.366], [6.971, 8.267, 3.618]], "O": [[1.18, 10.024, 7.905], [9.352, 3.683, 8.551], [6.682, 4.772, 1.713], [8.156, 2.714, 5.654], [1.61, 0.827, 3.041], [2.41, 3.883, 3.319], [9.394, 4.996, 6.07], [8.971, 0.943, 0.616], [7.299, 0.308, 9.305], [3.125, 9.688, 1.77], [7.554, 5.37, 7.963], [6.109, 7.778, 5.795], [2.145, 2.776, 1.251], [4.075, 0.852, 10.493], [1.295, 0.066, 10.608], [6.84, 8.041, 8.358], [5.42, 1.894, 5.036], [9.072, 4.317, 0.275], [4.764, 6.423, 7.578], [7.161, 5.803, 10.305], [0.634, 7.617, 0.527], [0.292, 8.048, 6.437], [5.171, 10.512, 7.121], [9.897, 1.0, 8.624], [7.291, 2.103, 3.053], [7.438, 10.557, 4.499], [4.975, 9.748, 3.841], [0.56, 2.996, 4.887], [4.916, 3.95, 3.474], [5.147, 7.08, 10.218], [9.692, 6.589, 9.078], [4.31, 2.594, 7.583], [10.441, 5.554, 2.187], [9.035, 9.431, 2.267], [1.078, 5.862, 4.768], [6.06, 4.265, 6.231], [8.267, 6.944, 1.629], [3.124, 8.439, 6.335], [2.71, 1.392, 5.674], [3.674, 9.111, 8.927], [10.549, 3.005, 2.597], [0.895, 8.359, 3.429], [6.393, 2.636, 0.014], [6.469, 5.835, 4.115], [5.255, 4.544, 9.249], [8.489, 4.46, 3.417], [5.55, 7.265, 1.972], [10.59, 0.594, 5.948], [3.859, 6.315, 3.967], [6.533, 0.064, 1.491], [4.292, 4.72, 1.118], [9.482, 7.162, 4.276], [10.775, 2.36, 10.418], [1.292, 2.585, 7.683], [1.062, 5.058, 10.174], [9.426, 9.639, 10.214], [4.457, 1.698, 2.08], [7.188, 2.694, 8.083], [1.766, 7.175, 8.729], [3.405, 4.404, 5.857], [8.806, 9.577, 7.529], [7.196, 8.836, 0.025]], "Sr": [[9.403, 0.912, 3.534], [2.821, 4.845, 8.372]]}}, "run_times": ["melt and quench on the learned potential PET-MAD-S 1.6 (with VASP's single points, to correct its pressure), 6 runs (101 atoms): 3,720 to 7,248 s each on 4 vCPUs (AMD EPYC, Intel Xeon).", "r²SCAN+rVV10 relaxation in VASP, 6 runs (101 atoms): 330 to 2,054 s each on 16 vCPUs (AMD EPYC).", "r²SCAN response to a field in VASP, 4 runs (101 atoms): 1,421 to 3,615 s each on 16 vCPUs (AMD EPYC).", "r²SCAN+rVV10 force constants in VASP, 4 runs (101 atoms): 1,158 to 1,304 s each on 16 vCPUs (AMD EPYC).", "r²SCAN+rVV10 elastic constants in VASP, 6 runs (101 atoms): 922 to 1,408 s each on 16 vCPUs (AMD EPYC, Intel Xeon).", "HSE06 levels in VASP, 4 runs (101 atoms): 208 to 315 s each on 16 vCPUs (AMD EPYC).", "r²SCAN optical spectrum in VASP, 4 runs (101 atoms): 834 to 1,377 s each on 16 vCPUs (AMD EPYC)."]}